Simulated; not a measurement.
{"formula": "SrNbO2N", "space_group": "Ima2", "property": "second-order optical susceptibility", "method": {"name": "r²SCAN perturbation theory to third order, for the electrons at low frequency with the ions held", "program": "The DFT code, with our own scripts for the figures over directions", "known_error": "In our tests on CdTe, ZnGeP₂, GaAs and ZnO, whose gaps in r²SCAN are under 1.5 eV, the largest entries were 1.2, 1.2, 1.35 and 3.2 times those measured with infrared light (ZnO's by Zu et al., arXiv:2304.14532), and a smaller entry was far rougher."}, "notes": ["The response has local fields but no excitons, and keeps r²SCAN's own gap, which is about 0.9 eV on its k-mesh, though a mesh can miss the band edges.", "d is half of χ⁽²⁾, in Voigt's notation with x, y and z along a, b and c. Symmetry, and Kleinman's at low frequency, gives the entries that aren't listed, and all change sign in the inverted crystal.", "A powder's d is Kurtz and Perry's root mean square over orientations, which ignores phase matching. The largest d is a size, without its sign.", "A direction in square brackets is a lattice vector's."], "caution": "Some of these results are doubtful; see the notes after them.", "values": {"powder_d_pm_per_V": 10.6, "largest_d_with_pump_and_harmonic_polarised_alike_pm_per_V": 17.4, "light_polarised_for_that_d": "along [011]", "d_pm_per_V": {"d33": -16.3, "d32": -10.4, "d31": 6.71}, "refractive_indices_for_light_polarised": {"along a": 3.404, "along b": 2.72, "along c": 2.368}, "miller_ratio_pm_per_V": 0.028}, "structure": {"cell": {"a": 5.705, "b": 5.731, "c": 8.059}, "sites": [["Sr", "4b", 0.25, 0.2464, 0], ["Nb", "4b", 0.25, 0.7353, 0.2469], ["O", "4a", 0, 0, 0.1993], ["O", "4b", 0.25, 0.6947, 0.9823], ["N", "4a", 0, 0, 0.7576]], "relaxed_in": "r²SCAN", "starting_structure": "a calculated one from the Open Quantum Materials Database"}, "ground_state": {"method": "r²SCAN", "program": "dft", "energy_above_hull_meV_per_atom": 10, "magnetic_order": "none"}, "notes_on_the_results": {"notes": ["Miller's ratio is the powder's d over the cube of the mean linear susceptibility. The run bounds its own numerical error at 0.04 pm/V in an entry of d.", "A vibration at Γ is imaginary, at 244i cm⁻¹, so in r²SCAN the crystal would distort, unless zero-point motion or heat holds it. The values are for the structure as it stands.", "The remaining notes are on the crystal's structure and ground state.", "The crystal's relaxation began in space group C2 with 10 atoms in the primitive cell, and ended within 0.03 Å of the higher symmetry of space group Ima2.", "The crystal lies 10 meV per atom above another structure of this formula, one from OQMD in space group Ima2 too but with its atoms arranged differently.", "At its size, the gap in r²SCAN is typically 20 to 40% too narrow, by our tests, and can be under half the real one."]}, "run_times": {"this_property": ["r²SCAN DFPT Raman tensors and χ⁽²⁾ with their ground state (10 atoms, 4×4×4 k-mesh, 7×7×7 k-mesh for the density and further k-points of its own for the field's response): 15 min on 16 vCPUs (Intel Xeon)."]}}